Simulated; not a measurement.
{"formula": "SrCa2Rh3O8", "space_group": "R3m", "property": "relaxed structure and formation energy", "method": {"name": "r²SCAN", "program": "dft", "known_error": "On oxides and halides in our tests, it missed measured formation enthalpies by 0.07 eV per atom and volumes by 1% on average. Its competing phases and elements may have used any of our builds. Put on one zero, their energies agreed within 0.13 meV per atom in nine of ten, but about one magnetic run in fifty ended in another state."}, "notes": ["A learned potential took the relaxation's first steps, and DFT finished it. No distortion of lower symmetry was looked for, except any that an order of spins or orbitals brings, so the crystal may be unstable against one.", "The hull is built from a list of measured and predicted phases of these elements, in the same method. Most of those were relaxed by a learned potential and then loosely by DFT, which in a few left the potential's cell as it was.", "In our tests the cohesive energies of 22 transition metals missed by 0.4 eV per atom on average, and a compound carries its elements' errors in proportion.", "A label such as Ca1 counts that element's sites, in the structure's order.", "The formation energy is relative to fcc Sr (ferromagnetic in r²SCAN, unlike the real metal; the moments lower that metal by about 8 meV per Sr atom), fcc Ca, fcc Rh and O₂ molecules.", "Our list of phases has no other structure of this formula, so none was compared.", "Without a U, r²SCAN can turn an insulating oxide or halide with moments into a metal.", "r²SCAN can give a metal moments that are too large, or that the real one lacks, and can choose the wrong order."], "caution": "Some of these results are doubtful; see the notes after them.", "values": {"formation_energy_eV_per_atom": -1.879, "energy_above_hull_meV_per_atom": 86, "cohesive_energy_eV_per_atom": 5.09, "band_gap_eV": 0.0, "states_at_fermi_level_per_eV_per_atom": 0.08, "unenhanced_sommerfeld_coefficient_mJ_per_K2_per_mol_of_atoms": 0.2, "density_g_per_cm3": 5.34, "volume_Å3_per_atom": 13.44, "magnetic_order": "antiferromagnetic", "kind_of_order_is_decided_in_this_method": false, "net_moment_μB_per_formula_unit": 0.0, "dimensions_of_bonding": 3, "is_polar": true, "nearest_neighbours_Å": {"Rh–O": 2.02, "Ca–O": 2.2, "Sr–O": 2.28}, "neighbours": {"Sr": "4 O (3 at 2.28 and 1 at 2.39 Å) [SrO₄ tetrahedron, angles 106 to 113°]", "Ca1": "4 O (3 at 2.20 and 1 at 2.37 Å) [CaO₄ tetrahedron, angles 106 to 112°]", "Ca2": "6 O at 2.29 Å [CaO₆ octahedron, angles 75 to 104°]", "Rh": "6 O at 2.02 to 2.12 Å [RhO₆ octahedron, angles 77 to 102°]", "O1": "3 Rh at 2.12 Å and 1 Ca at 2.37 Å", "O2": "3 Rh at 2.08 Å and 1 Sr at 2.39 Å", "O3": "2 Rh at 2.02 Å (105° apart), 1 Sr at 2.28 Å and 1 Ca at 2.29 Å", "O4": "2 Rh at 2.06 Å and 2 Ca at 2.20 and 2.29 Å"}, "shortest_distances_of_other_pairs_Å": {"Rh–Rh": 3.19, "Ca–Rh": 3.21, "Sr–Rh": 3.74, "Ca–Ca": 3.78, "Sr–Ca": 3.78}, "lowest_mixture_of_other_formulas": [{"formula": "CaRh2O4", "space_group": "Pnma", "share_of_atoms": 0.5, "formation_energy_eV_per_atom": -1.662, "structure_is_from": "the Materials Project"}, {"formula": "Sr3CaRhO6", "space_group": "R-3c", "share_of_atoms": 0.262, "formation_energy_eV_per_atom": -2.586, "structure_is_by_analogy": true}, {"formula": "CaRhO3", "space_group": "Cmcm", "share_of_atoms": 0.238, "formation_energy_eV_per_atom": -1.919, "structure_is_from": "the Materials Project"}], "energy_above_that_mixture_meV_per_atom": 86}, "structure": {"cell": {"a": 6.416, "c": 15.828}, "sites": [["Sr", "3a", 0, 0, 0], ["Ca", "3a", 0, 0, 0.24], ["Ca", "3a", 0, 0, 0.6196], ["Rh", "9b", 0.1675, 0.8325, 0.4545], ["O", "3a", 0, 0, 0.3899], ["O", "3a", 0, 0, 0.849], ["O", "9b", 0.1444, 0.8556, 0.7231], ["O", "9b", 0.1831, 0.8169, 0.187]], "relaxed_in": "r²SCAN", "before_relaxation": {"source": "a calculated one from the Alexandria database", "space_group": "R3m", "cell": {"a": 6.509, "c": 15.919}, "sites": [["Sr", "3a", 0, 0, 0], ["Ca", "3a", 0, 0, 0.238], ["Ca", "3a", 0, 0, 0.6186], ["Rh", "9b", 0.1674, 0.8326, 0.4536], ["O", "3a", 0, 0, 0.389], ["O", "3a", 0, 0, 0.8483], ["O", "9b", 0.1446, 0.8554, 0.7217], ["O", "9b", 0.1829, 0.8171, 0.1864]]}}, "notes_on_the_results": {"notes": ["The states at the Fermi level are averaged over about 0.1 eV. Its bands overlap so little that this average may be what gives it most of them, so they and the Sommerfeld coefficient are only rough.", "Through its 4 O, Sr shares corners with 3 Ca and 9 Rh. Through its 4 O, Ca1 shares corners with 3 Ca (Ca–O–Ca 114°) and 9 Rh. Through its 6 O, Ca2 shares edges with 6 Rh, and corners with 3 Sr and 3 Ca (Ca–O–Ca 114°). Through its 6 O, Rh shares edges with 2 Ca and 4 Rh, and corners with 3 Sr and 3 Ca.", "The magnetic order is undecided, since the lowest states are too close to rank with confidence.", "Any gap is under 0.05 eV, as the valence and conduction bands touch or nearly do. They are at most 0.03 eV apart."]}, "run_times": {"relaxation_and_ground_state": ["The learned potential PET-MAD, first guess at the structure, which DFT may not use (14 atoms): 11 s on 4 vCPUs (Intel Xeon).", "r²SCAN single point, 5 runs (14 atoms): from 11 s (5×5×5 k-mesh, light settings) to 26 s (6×6×6 k-mesh, spin-polarised, light settings) on 4 vCPUs (AMD EPYC), summing to 96 s.", "r²SCAN single point, 7 runs (spin-polarised): from 13 s (14 atoms, 5×5×5 k-mesh, light settings) to 38 s (28 atoms, 108 k-points, light settings) on 16 vCPUs (AMD EPYC), summing to 2.7 min.", "r²SCAN relaxation (14 atoms, 6×6×6 k-mesh, spin-polarised, 5 steps): 17 s on 16 vCPUs (AMD EPYC).", "r²SCAN single point with band energies, 3 runs (28 atoms, 256 k-points, spin-polarised): from 39 s (bands at 14 k-points) to 69 s (bands at 69 k-points) on 16 vCPUs (AMD EPYC), summing to 2.5 min.", "Together these used 94 vCPU-minutes."]}}